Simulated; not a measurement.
{"material": "amorphous Ta₅₂Ga₃₅Nb₁₃ oxide", "nominal_atomic_percent": {"Ga": 11.11, "Nb": 4.13, "O": 68.25, "Ta": 16.51}, "how_its_cells_were_made": "The learned potential PET-MAD-S 1.6 cooled 6 melts of about 101 atoms (starting temperature 4100 to 4500 K) at 90 to 99 K/ps, with its pressure corrected to DFT's, to 45% of their starting temperature, and then to 300 K in a few ps. VASP, in r²SCAN+rVV10 without spin, then relaxed each glass's atoms and volume at 0 K. Springs kept the hot anions from pairing. So fast a quench leaves more disorder than a real glass has, and the composition may really crystallise or unmix.", "cells": 6, "density": {"method": "The volume that VASP's r²SCAN+rVV10 gave after the learned potential's quench.", "known_error": "It was 4% from the measured density (root mean square) in 45 oxide glasses and dense films.", "g_per_cm3": 6.29}, "thermal_conductivity": {"method": "Calculated by the harmonic theory of Allen and Feldman, in r²SCAN+rVV10 without spin, by our plane-wave PAW DFT code. That relaxed each cell's atoms again at its volume, to 0.003 eV/Å, and found its force constants by perturbation theory, at 500 eV and Γ. They were interpolated to 4×4×4 wavevectors, with the long-ranged forces of the Born charges. A mode's diffusivity sums its couplings to the others by the heat flux, and we gave that sum's delta function a Gaussian's standard deviation of 1 to 1.1 meV, which is four spacings of the lower half of the modes. The modes have Bose–Einstein statistics, and the structure is frozen at every temperature. Anharmonicity, the long free paths of sound waves, any electrons' heat and a film's interfaces are left out.", "known_error": "It usually reads low, and it failed its check on films. For about 55 bulk oxide glasses at room temperature, it gave a median 0.8 of the measured value, and 0.65 to 1.1 for eight in ten. About a quarter of those were measured as diffusivities, which we multiplied by our own heat capacities. For 19 oxide and nitride films the median was 0.8 too, but that range was 0.5 to 1.6, and it predicted the changes between one laboratory's films no better than assuming none. In–Zn and In–Ga–Zn oxides read 0.45 to 0.75, and no oxide of Hf or Zr could be checked. Other temperatures are nearly unchecked, and the cold values can be much lower still, as Si₃N₄'s was at 100 K.", "numerical_tests": "In tests on three to fourteen oxide cells each, other k-points, a higher cutoff or HSE06 moved the value at 300 K by under 2%. Twice the atoms moved Al₂O₃'s by 2%, and SiO₂'s by −1 ± 8%. VASP's force constants, with our own sum, agreed within 3% in two cells.", "cautions": ["Some of these results are doubtful; see the notes after them."], "at_300_k_w_per_m_k": 0.686, "its_standard_error_over_the_cells": 0.02, "by_cell_at_300_k_w_per_m_k": {"1": 0.649, "2": 0.738, "3": 0.731, "4": 0.687, "5": 0.604, "6": 0.709}, "thermal_diffusivity_at_300_k_mm2_per_s": 0.311, "by_temperature_w_per_m_k": {"100 K": 0.372, "150 K": 0.494, "200 K": 0.578, "250 K": 0.64, "300 K": 0.686, "400 K": 0.748, "500 K": 0.784, "600 K": 0.807}, "notes_on_the_results": {"cautions": ["In cell 3, some interpolated modes away from Γ are imaginary, and are left out."]}}, "minimum_thermal_conductivity": {"method": "Cahill and Pohl's formula, for comparison, with the speeds of sound from Voigt's averages of VASP's r²SCAN+rVV10 elastic constants. For those a learned potential proposed how the ions follow a strain.", "known_error": "For about 75 oxides and nitrides, the value at 300 K was a median 1.0 times the measured one, and 0.7 to 1.6 for eight in ten. Such cells' Young's moduli average about a fifth under the measured ones, so the speeds are probably a tenth low.", "longitudinal_and_transverse_speeds_km_per_s": [4.13, 2.24], "at_300_k_w_per_m_k": 0.77, "at_high_temperature_w_per_m_k": 0.83}, "thermodynamics": {"method": "Our harmonic sums over the same r²SCAN+rVV10 modes of our DFT code, at constant volume.", "known_error": "They weren't checked against measurements. They leave out anharmonicity, expansion, the glass transition and the configurational entropy.", "heat_capacity_j_per_g_k": {"100 K": 0.153, "150 K": 0.224, "200 K": 0.279, "250 K": 0.32, "300 K": 0.351, "400 K": 0.393, "500 K": 0.418, "600 K": 0.433}, "vibrational_entropy_at_300_k_j_per_k_and_mole_of_atoms": 20.2, "zero_point_energy_mev_per_atom": 71.8}, "vibrations": {"method": "Our sums over the same harmonic r²SCAN+rVV10 modes and Allen–Feldman diffusivities of our DFT code, with the cells pooled. A participation ratio is 1 where all atoms share a mode's energy equally.", "known_error": "They weren't checked against measurements. In four cells of various glasses, VASP's wavenumbers agreed within about 5 cm⁻¹ (root mean square). So small a cell describes the lowest band poorly, and overstates a localised mode's participation ratio.", "columns": ["per cent of the modes", "their mean diffusivity in mm²/s", "per cent of the conductivity at 300 K", "their mean participation ratio at Γ", "per cent of the infrared intensity at Γ, by the Born charges of every cell"], "by_wavenumber_per_cm": {"0 to 100": [10.6, 0.531, 24.3, 0.27, 0.7], "100 to 200": [18.2, 0.355, 27.0, 0.39, 4.0], "200 to 300": [17.1, 0.298, 19.9, 0.41, 11.1], "300 to 400": [13.2, 0.242, 11.1, 0.35, 11.6], "400 to 500": [11.5, 0.172, 6.0, 0.25, 11.7], "500 to 600": [7.7, 0.177, 3.4, 0.17, 16.7], "600 to 700": [6.9, 0.222, 3.1, 0.16, 20.5], "700 to 800": [5.5, 0.275, 2.5, 0.19, 13.4], "800 to 900": [4.5, 0.304, 1.8, 0.18, 6.8], "900 to 1000": [4.3, 0.196, 0.8, 0.12, 3.2], "1000 to 1100": [0.5, 0.056, 0.0, 0.08, 0.2]}}, "dielectric_response": {"method": "Perturbation theory in r²SCAN+rVV10 by our DFT code, on a shifted 2×2×2 mesh, with the ions' part from the harmonic modes at Γ. One soft mode can dominate that part in a cell, so these are medians over every cell.", "known_error": "These weren't themselves checked against measurements. In 356 oxide cells both constants were a median 2% above those of a method in VASP, whose static constant erred by about 25% against measured oxides. That one was 1.6 to 1.8 times too high for five of nine films with much La or Zr, and only 0.4 to 0.6 of the four highest measured constants, those of Nb₂O₅, SrTa₂O₆, LaLuO₃ and a bismuth borate.", "electronic_dielectric_constant": 3.93, "static_dielectric_constant": 15.3, "mean_born_charges_e": {"Ga": 3.32, "Nb": 5.8, "O": -2.29, "Ta": 5.77}}, "run_times": ["r²SCAN+rVV10 relaxation, perturbation theory with a field and Allen–Feldman sums in our DFT code, 6 runs (100 to 101 atoms): 473 to 639 s each on 16 vCPUs (AMD EPYC)."]}